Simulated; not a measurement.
{"formula": "La", "space_group": "P6_3/mmc", "property": "the elastic constants, and the bulk, shear and Young's moduli", "method": {"name": "small strains, starting from the crystal as relaxed in MS2", "program": "VASP 6.6.1", "run_in": "MS2", "as_run": ["VASP strained the relaxed crystal, in MS2."], "in_general": "The cell is strained slightly along each independent direction, its atoms are relaxed, and the elastic constants are read from the stresses, in the ground state's own method and magnetic order. The moduli are Hill's means for a dense polycrystal at 0 K. They say how a perfect crystal gives at first, and nothing of when it yields or breaks. Our DFT code, VASP or ABINIT gives the forces and stresses, and our own scripts fit the constants to them. Outside our DFT code they also relax the atoms, and they correct VASP's stress for its cutoff."}, "notes": ["VASP strained the relaxed crystal, in MS2."], "values": {"bulk_modulus_in_GPa": 24, "shear_modulus_in_GPa": 16, "Young's_modulus_in_GPa": 39}, "structure": {"cell": {"a": 3.722, "c": 11.895}, "sites": [["La", "2a", 0, 0, 0], ["La", "2c", "1/3", "2/3", 0.25]], "relaxed_in": "MS2", "starting_structure": "a measured one from the Crystallography Open Database"}, "notes_on_the_results": {"notes": ["Elastic constants in GPa (atoms relaxed under strains of about 2%, x along a and y in the plane of a and b): C₁₁ = 47.4, C₁₂ = 17.2, C₁₃ = 9.0, C₃₃ = 52.9, C₄₄ = 14.2.", "A polycrystal, by Hill's mean: bulk modulus 24.2 GPa, shear modulus 15.9 GPa, Young's modulus 39.2 GPa, Poisson's ratio 0.23."]}, "run_times": {"this_calculation": ["The learned potential PET-OMat, finite-difference Hessian to precondition DFT's relaxation, 4 runs (4 atoms): 1 to 8 s each on 4 vCPUs (AMD EPYC), summing to 18 s.", "VASP, MS2 relaxation in a fixed cell for the elastic constants, 2 runs (4 atoms, 2,800 k-points, 1 step): 1.9 to 2.7 min each on 16 vCPUs.", "VASP, MS2 relaxation in a fixed cell for the elastic constants, 2 runs (4 atoms, 2,800 k-points, 5 steps): 25 to 28 min each on 32 vCPUs (AMD EPYC).", "Together these used 29 vCPU-hours."]}}